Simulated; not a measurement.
{"formula": "Rb2NiOsO6", "space_group": "P-3m1", "property": "refractive index and optical absorption", "method": {"name": "r²SCAN+U by independent particles, moved to HSE06's gap, without excitons, local fields, phonons or spin–orbit coupling", "program": "dft", "known_error": "We have no test on magnets, and in our tests on 54 other crystals with direct gaps over 1.2 eV, it missed the refractive index measured below the gap by 3% on average."}, "notes": ["The onsets share the error of HSE06's gap. In our tests on 44 magnetic insulators of 3d metals, HSE06 missed the measured gap, mostly an edge of absorption, by 0.7 eV on average, and was usually too wide.", "The remaining notes are on the crystal's structure and ground state.", "In our tests on oxides of divalent Mn or Ni, the gap in r²SCAN with a U was mostly too narrow, by up to 1.8 eV.", "r²SCAN+U can choose the wrong magnetic order, or give one to a crystal that really has none."], "caution": "Some of these results are doubtful; see the notes after them.", "values": {"refractive_index_at_long_wavelengths": 2.32, "electronic_permittivity": 5.39, "refractive_index_at_589_nm": 2.86, "refractive_index_at_589_nm_by_polarisation": {"across c": 2.43, "along c": 3.57}, "birefringence_at_long_wavelengths": 0.541, "birefringence_at_589_nm": 1.139, "abbe_number": null, "onset_of_direct_absorption_at_1_per_μm_eV": 2.16, "onset_above_band_gap_eV": 0.27, "onset_of_direct_absorption_at_10_per_μm_eV": 2.34, "direct_absorption_at_589_nm_per_μm": 0.74, "efficiency_of_an_ideal_solar_cell_0.5_μm_thick_by_direct_absorption_percent": 17.5}, "structure": {"cell": {"a": 6.053, "c": 5.038}, "sites": [["Rb", "2d", "1/3", "2/3", 0.2334], ["Ni", "1a", 0, 0, 0], ["Os", "1b", 0, 0, 0.5], ["O", "6i", 0.1418, 0.8582, 0.7225]], "relaxed_in": "r²SCAN+U (U = 2.4 eV on Ni)", "starting_structure": "a calculated one from the Alexandria database"}, "ground_state": {"method": "r²SCAN+U", "program": "dft", "energy_above_hull_meV_per_atom": 158, "magnetic_order": "antiferromagnetic", "kind_of_order_is_decided_in_this_method": false}, "notes_on_the_results": {"notes": ["Every transition is moved up by 0.96 eV, which makes the least direct gap 1.91 eV, as in HSE06. That is also its band gap, to within 0.02 eV.", "The transition across r²SCAN+U's least direct gap is forbidden or nearly so: its Kane energy 2|p|²/m is under 0.01 eV. No transition at that point up to 3.0 eV higher has a mean Kane energy of 1 eV.", "Some polarisation reaches 1 per μm at 2.06 eV, and at 2.29 eV all of them do, a spread of 0.23 eV. By axis, it is first reached at 2.07 eV across c and 2.29 eV along c.", "Up to 9 eV, the mean ε₂, smoothed by 0.1 eV, has peaks of 6.7 at 2.5 eV, 10 at 3.4 eV, 4.7 at 5.5 eV and 1.4 at 7.4 eV.", "Light of 589 nm lies above the direct gap, so the index there is the real part of a complex one, which we haven't tested and which can change fast with the wavelength. The mean index doesn't rise from 656 nm to 486, where it is 2.66 and 2.53, so it has no Abbe number.", "Sunlight (AM1.5G) offers 17.2 mA/cm² above the band gap of 1.89 eV, of which a film 500 nm thick on a mirror, with no reflection at its front, absorbs 12.0. With only the radiative loss of a perfect absorber with that gap, a film's efficiency would be 17.5%. That is as uncertain as the absorption near the edge.", "The shift exceeds the gap that it corrects, so the strength of the absorption near the edge is uncertain. Where that absorption is strong, the index is uncertain too, even at long wavelengths. In a magnet one shift for all transitions is crude, and those within an ion's own shell, which colour many such crystals, are missing. If p, d or f levels of Os form a band edge, spin–orbit coupling mixes them, which can brighten a weak or forbidden transition, though not one that parity forbids, and can shrink the spread between polarisations.", "The order of its spins splits polarisations that the given structure makes alike, so the spread of the onsets is unsure, and the birefringence may owe something to that order.", "The remaining notes are on the crystal's structure and ground state.", "The magnetic order is undecided, since the lowest states are too close to rank with confidence."]}, "run_times": {"this_property": ["HSE06 single point with band energies (20 atoms, 24 k-points, bands at 6 k-points, spin-polarised): 1.7 min on 16 vCPUs (Intel Xeon).", "r²SCAN+U single point with independent-particle optics (20 atoms, 126 k-points, 63-point k-mesh for the optics, 174 bands, k·p interpolation between the k-points, spin-polarised): 1.9 min on 16 vCPUs (Intel Xeon).", "r²SCAN+U single point with independent-particle optics (20 atoms, 126 k-points, 1 k-point for the optics, 47 empty bands, spin-polarised): 81 s on 16 vCPUs (Intel Xeon).", "Together these used 79 vCPU-minutes."]}}